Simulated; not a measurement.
{"material": "amorphous Ge₄₄As₂₆Se₂₀Te₁₀", "family": "selector and phase-change alloys", "design": {"base": "Ge", "second": "Te", "second_percent": 10, "third": "Se", "third_percent": 20, "fourth": "As", "fourth_percent": 26}, "nominal_atomic_percent": {"As": 26.0, "Ge": 44.0, "Se": 20.0, "Te": 10.0}, "method": "One cell of this glass, which learned potentials quenched from the melt and DFT then relaxed. One cell's values scatter about the glass's. The melts were cooled under a load, which was chosen to bring six trial glasses near their measured densities. So fast a quench leaves more disorder than a real glass has, and the composition may really crystallise or unmix. VASP then calculated the cells in r²SCAN+rVV10 at one k-point, without spin. A cell counts as relaxed if no force is over 0.15 eV/Å. A learned potential proposes how the ions follow a strain or a field, and directions in which it slides are pinned. That can leave one cell's modulus a fifth too high. The moduli are Voigt's averages, an upper bound. Neighbours are counted within 0.4 Å of the sum of their covalent radii but not across four-membered rings, and their means are over the atoms. The mean bond length averages each kind of bond's median. The formation energy is from the elements' crystals and molecules, whose runs had their own cutoff and k-meshes, with no correction. The electrons' responses are plain r²SCAN's. The spectrum is of independent electrons on a finer mesh, with the empty bands raised by HSE06's shift. Tauc's line is fitted where α is 100,000 to 400,000 per cm. The index is at 1550 nm, from that spectrum alone. The index leaves out the defects' absorption, below the Tauc gap or under 0.25 eV in r²SCAN. A nearly gapless cell's index can be a fifth from the others'.", "check_against_measurements": {"summary": "Against measurements on chalcogenide films and glasses, this method's mean error, and its root-mean-square error in a change, were: density 3% low and 4% (32 cases, and 1 with no value); Young's modulus 14% low and 20% (32 cases); index 7% high and 11% (18 cases); dielectric constant κ 4% high and 24% (8 cases, and 2 with no value); Tauc gap 22% low and 29% (27 cases). Over amorphous materials of all sorts, they were 1% high and 2% for 50 bond lengths, and 1% high and 13% for 53 coordination numbers. Between like materials the Tauc gap did no better than predicting no change. There were too few cases to judge dielectric constant κ. No formation energy or thermal conductivity was compared.", "properties": {"density": {"bar": "met", "least_change_taken_as_resolved": "10%"}, "Young's modulus": {"bar": "missed, with an error in a change of 20%, against a bar of 13% and 44% for predicting no change", "least_change_taken_as_resolved": "22%"}, "refractive index": {"bar": "missed, with an error in a change of 11%, against a bar of 3.5% and 22% for predicting no change", "least_change_taken_as_resolved": "13%"}, "mean bond length": {"bar": "missed, with an error in a change of 2.7% among films, against a bar of 2% and 22% for predicting no change", "least_change_taken_as_resolved": "4%"}, "mean coordination number": {"bar": "missed, with an error in a change of 13% (15% among films), against a bar of 10% and 69% for predicting no change", "least_change_taken_as_resolved": "17%"}}, "failed": {"Tauc gap, between like materials": "an error in a change of 29%, against a bar of 9% and 24% for predicting no change"}}, "atoms_in_the_cell": {"As": 26, "Ge": 44, "Se": 20, "Te": 10}, "density_g_per_cm3": 5.069, "youngs_modulus_gpa": 42.006, "mean_coordination": 3.1, "mean_bond_length_angstrom": 2.509, "formation_energy_ev_per_atom": 0.017, "refractive_index": 3.935, "tauc_gap_ev": 0.563, "bulk_modulus_gpa": 28.738, "shear_modulus_gpa": 16.717, "hse06_gap_between_levels_at_gamma_ev": 0.642, "failures": ["It gave no response to a field. Its gap in r²SCAN is under 0.25 eV, which is too narrow for a finite field."], "structure_from_the_learned_potential": {"cubic_cell_side_angstrom": 13.849, "positions_angstrom": {"As": [[9.413, 11.299, 3.759], [8.738, 13.306, 2.53], [9.775, 6.979, 4.574], [5.168, 1.815, 8.729], [1.796, 5.865, 8.291], [7.471, 6.986, 10.848], [0.086, 13.654, 13.162], [10.953, 13.447, 6.164], [5.013, 4.504, 6.544], [7.301, 1.634, 5.552], [8.263, 10.031, 0.262], [1.438, 2.153, 6.507], [0.874, 5.675, 11.57], [13.444, 6.358, 4.367], [9.377, 5.823, 9.8], [13.077, 6.94, 1.986], [1.249, 3.982, 9.809], [2.877, 8.606, 0.315], [13.6, 0.105, 9.421], [3.477, 8.788, 10.407], [12.63, 4.565, 1.312], [4.757, 8.63, 12.515], [3.636, 11.842, 8.212], [5.084, 2.549, 5.074], [1.211, 9.024, 7.141], [6.745, 0.336, 7.583]], "Ge": [[11.996, 12.839, 0.489], [11.979, 1.982, 9.856], [12.805, 12.641, 7.538], [2.539, 4.431, 6.419], [13.134, 12.348, 11.214], [9.739, 1.259, 8.8], [3.016, 4.466, 2.318], [2.546, 11.922, 12.018], [4.003, 6.645, 9.215], [6.602, 8.564, 1.678], [7.049, 3.472, 8.92], [12.722, 4.605, 12.648], [10.358, 1.557, 2.629], [9.055, 4.681, 3.926], [7.965, 3.941, 6.458], [1.918, 5.512, 4.283], [10.203, 5.022, 1.592], [10.611, 7.437, 2.216], [5.258, 10.184, 9.283], [2.281, 11.013, 6.317], [5.626, 1.06, 11.135], [2.815, 4.824, 12.89], [5.8, 5.225, 10.193], [3.304, 0.817, 5.428], [10.076, 9.87, 1.865], [11.517, 1.668, 4.959], [5.776, 5.802, 4.468], [12.917, 10.137, 7.736], [9.305, 9.394, 11.798], [4.899, 13.049, 6.544], [5.348, 3.815, 2.958], [3.694, 6.349, 0.839], [10.621, 7.391, 8.109], [4.761, 11.055, 12.561], [11.848, 11.944, 4.239], [6.497, 0.332, 3.304], [2.346, 0.354, 8.965], [10.571, 5.67, 11.953], [10.706, 11.577, 11.412], [4.342, 9.757, 2.002], [7.786, 12.593, 0.218], [6.936, 8.383, 8.822], [3.231, 11.085, 3.951], [0.132, 8.704, 4.941]], "Se": [[0.953, 10.707, 10.71], [6.133, 6.332, 0.839], [12.893, 3.956, 8.818], [6.701, 2.392, 1.693], [12.411, 0.248, 2.421], [10.103, 13.403, 12.993], [13.844, 2.488, 4.584], [11.783, 9.587, 5.655], [5.068, 11.88, 0.914], [0.95, 9.978, 3.155], [0.731, 12.802, 5.899], [11.995, 8.962, 9.562], [8.783, 9.021, 7.599], [9.04, 4.545, 13.44], [5.233, 7.5, 7.343], [4.814, 3.812, 11.866], [12.162, 10.529, 0.879], [1.498, 11.955, 0.279], [2.82, 0.381, 11.379], [12.39, 2.27, 12.218]], "Te": [[8.326, 2.208, 10.905], [2.803, 13.626, 3.109], [9.781, 12.428, 9.155], [2.083, 2.818, 0.557], [11.32, 7.971, 12.832], [10.659, 3.915, 6.076], [7.429, 8.056, 4.251], [3.674, 7.462, 4.168], [5.947, 11.371, 4.952], [6.516, 11.976, 10.911]]}}, "structure_relaxed_by_dft": {"cubic_cell_side_angstrom": 13.787, "positions_angstrom": {"As": [[9.415, 11.169, 3.678], [8.658, 13.203, 2.526], [9.821, 6.892, 4.442], [5.158, 1.884, 8.766], [1.774, 5.788, 8.272], [7.441, 7.065, 10.807], [0.104, 13.7, 13.098], [10.809, 13.422, 6.108], [4.91, 4.376, 6.534], [7.336, 1.642, 5.619], [8.2, 9.978, 0.236], [1.397, 2.083, 6.5], [0.898, 5.608, 11.534], [13.336, 6.294, 4.253], [9.27, 5.839, 9.684], [13.121, 6.869, 1.846], [1.278, 3.904, 9.795], [2.86, 8.555, 0.341], [13.546, 0.003, 9.348], [3.419, 8.699, 10.367], [12.57, 4.484, 1.236], [4.731, 8.525, 12.449], [3.445, 11.887, 8.18], [5.097, 2.47, 5.043], [1.191, 8.953, 7.079], [6.701, 0.351, 7.66]], "Ge": [[11.949, 12.827, 0.468], [11.94, 1.898, 9.71], [12.58, 12.513, 7.546], [2.471, 4.365, 6.381], [13.079, 12.299, 11.218], [9.684, 1.181, 8.649], [3.097, 4.39, 2.409], [2.545, 11.9, 11.994], [3.983, 6.574, 9.143], [6.582, 8.592, 1.736], [7.079, 3.502, 8.954], [12.677, 4.523, 12.545], [10.275, 1.514, 2.638], [8.947, 4.59, 3.844], [7.901, 3.99, 6.538], [1.891, 5.502, 4.273], [10.118, 4.953, 1.508], [10.641, 7.347, 2.071], [5.108, 10.187, 9.212], [2.155, 11.004, 6.256], [5.685, 1.118, 11.148], [2.85, 4.799, 12.908], [5.798, 5.246, 10.186], [3.28, 0.803, 5.395], [10.096, 9.789, 1.766], [11.433, 1.713, 4.977], [5.834, 5.866, 4.621], [12.829, 10.039, 7.708], [9.235, 9.314, 11.691], [4.846, 13.036, 6.587], [5.48, 3.852, 3.036], [3.709, 6.324, 0.948], [10.537, 7.394, 8.057], [4.756, 10.974, 12.508], [11.812, 11.933, 4.278], [6.427, 0.431, 3.266], [2.273, 0.454, 8.898], [10.537, 5.62, 11.803], [10.684, 11.49, 11.396], [4.314, 9.776, 1.975], [7.738, 12.515, 0.197], [6.858, 8.431, 8.769], [3.234, 11.021, 3.963], [0.099, 8.623, 4.879]], "Se": [[0.935, 10.632, 10.752], [6.161, 6.357, 0.916], [12.886, 3.878, 8.712], [6.745, 2.363, 1.66], [12.356, 0.229, 2.454], [10.047, 13.383, 12.913], [13.754, 2.361, 4.519], [11.683, 9.512, 5.604], [5.085, 11.89, 0.908], [0.898, 9.926, 3.12], [0.52, 12.704, 5.791], [11.954, 8.887, 9.567], [8.716, 9.036, 7.518], [8.938, 4.559, 13.274], [5.216, 7.461, 7.282], [4.903, 3.851, 11.941], [12.175, 10.501, 0.754], [1.521, 12.007, 0.341], [2.82, 0.417, 11.313], [12.253, 2.205, 12.109]], "Te": [[8.379, 2.137, 10.851], [2.754, 13.541, 3.09], [9.775, 12.285, 9.075], [2.175, 2.75, 0.609], [11.277, 7.903, 12.727], [10.59, 3.975, 6.07], [7.632, 8.331, 4.217], [3.613, 7.472, 4.168], [5.833, 11.311, 4.992], [6.5, 11.873, 10.837]]}}, "run_times": ["melt and quench on a learned NEP in LAMMPS, and an anneal on PET-MAD-S 1.6, 6 runs (100 atoms): 1,473 to 1,589 s each on 4 vCPUs (AMD EPYC).", "r²SCAN+rVV10 relaxation in VASP, 6 runs (100 atoms): 368 to 917 s each on 16 vCPUs (AMD EPYC, Intel Xeon).", "r²SCAN response to a field in VASP, 2 runs (100 atoms): 2,757 to 5,020 s each on 16 vCPUs (AMD EPYC).", "r²SCAN+rVV10 force constants in VASP, 2 runs (100 atoms): 444 to 526 s each on 16 vCPUs (Intel Xeon).", "r²SCAN+rVV10 elastic constants in VASP, 6 runs (100 atoms): 814 to 1,045 s each on 16 vCPUs (AMD EPYC).", "HSE06 levels in VASP, 4 runs (100 atoms): 131 to 190 s each on 16 vCPUs (AMD EPYC, Intel Xeon).", "r²SCAN optical spectrum in VASP, 4 runs (100 atoms): 332 to 520 s each on 16 vCPUs (AMD EPYC, Intel Xeon).", "r²SCAN response to a field in VASP, with no result, 2 runs: 93 to 135 s each on 16 vCPUs (AMD EPYC)."]}